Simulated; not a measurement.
{"formula": "Cr5MnIr6", "space_group": "Immm", "property": "Bader charges", "method": {"name": "r²SCAN, with Bader's analysis of the density", "program": "our DFT code", "known_error": "In our tests on over 100 crystals, our DFT code's and VASP's mean charges of an element differed by 0.01 e in the median, and by about 0.3 e at most, in perchlorates, where our DFT code's match a calculation with all the electrons."}, "notes": ["A Bader charge is not an oxidation state: in a salt it's usually smaller, and in an alloy it also counts how the atoms share the space.", "Our own script averages the atoms' charges, and gives any maximum of the density on a bond between two like atoms of a non-metal or metalloid to those atoms.", "Electrons between the atoms, as in an electride, count as an atom's unless the density has a maximum there.", "The values leave out spin–orbit coupling.", "The remaining notes are on the crystal's structure and ground state.", "r²SCAN puts the magnetic metals Cr, Fe and Co too low in energy beside many of their compounds, so one that has been made can seem unstable, most of all where that element is among its competing phases.", "r²SCAN can give a metal moments that are too large, or that the real one lacks, and can choose the wrong order.", "r²SCAN's large moments on Cr made several metals' volumes over 5% too large in our tests."], "values": {"mean_charges_e": {"Cr": 0.96, "Mn": 0.82, "Ir": -0.93}, "mean_basin_volumes_Å3": {"Cr": 9.5, "Mn": 9.8, "Ir": 17.7}}, "structure": {"cell": {"a": 3.834, "b": 7.388, "c": 11.527}, "sites": [["Cr", "2a", 0, 0, 0], ["Cr", "4i", 0, 0, 0.3305], ["Cr", "4j", 0.5, 0, 0.1655], ["Mn", "2d", 0.5, 0, 0.5], ["Ir", "4h", 0, 0.2494, 0.5], ["Ir", "8l", 0, 0.2502, 0.1664]], "relaxed_in": "r²SCAN", "starting_structure": "a calculated one from the Alexandria database"}, "ground_state": {"method": "r²SCAN", "program": "our DFT code", "energy_above_hull_meV_per_atom": 6, "magnetic_order": "antiferromagnetic"}, "run_times": {"this_property": ["Our DFT code, r²SCAN single point with Bader charges (24 atoms, 270 k-points, spin-polarised): 53 s on 16 vCPUs (AMD EPYC)."]}}